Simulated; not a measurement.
{"formula": "La2PdGa3", "space_group": "P6_3/mmc", "property": "electric field gradients and quadrupole couplings", "method": {"name": "r²SCAN", "program": "our DFT code", "known_error": "In our tests on 74 crystals, 83 quadrupole couplings of various elements lay typically 10% from the measured ones, and within 25% four times in five, though small ones can be far off."}, "notes": ["The gradients are for atoms at rest. Vzz is the tensor's principal value of largest size. A coupling is the size of eQVzz/h, for the isotope's tabulated quadrupole moment Q (Stone, IAEA, INDC(NDS)-0833, 2021).", "The gradient at Pd is what is left of large parts that cancel. In our repeats of gradients over 0.3 × 10²¹ V/m² that passed our other checks, our DFT code's and VASP's sizes differed by over a quarter at 3 of 36 sites of Pd and 12 of 55 of Pt."], "caution": "Some of these results are doubtful; see the notes after them.", "values": {"sites": {"La": {"Vzz_1e21_V_per_m2": 15.6, "asymmetry": 0.0, "isotope": "139La", "quadrupole_coupling_size_MHz": 77.8, "highest_NQR_line_MHz": 16.7}, "Pd": {"Vzz_1e21_V_per_m2": -1.34, "asymmetry": 0.0, "isotope": "105Pd", "quadrupole_coupling_size_MHz": 21.3, "highest_NQR_line_MHz": 6.39}, "Ga": {"Vzz_1e21_V_per_m2": 5.81, "asymmetry": 0.86, "Vzz_axis": "at right angles to c", "isotope": "69Ga", "quadrupole_coupling_size_MHz": 24.0, "highest_NQR_line_MHz": 13.4}}}, "structure": {"cell": {"a": 5.79, "c": 8.678}, "sites": [["La", "4f", "1/3", "2/3", 0.069], ["Pd", "2a", 0, 0, 0], ["Ga", "6h", 0.839, 0.678, 0.25]], "relaxed_in": "r²SCAN", "starting_structure": "a calculated one from the Alexandria database"}, "ground_state": {"method": "r²SCAN", "program": "our DFT code", "energy_above_hull_meV_per_atom": 106, "magnetic_order": "none"}, "notes_on_the_results": {"notes": ["By Löwdin's projections, Ga's p orbital along the axis of Vzz holds 0.63 electrons, and the two across it 0.78 each on average. These counts move charge from anions to cations, so they compare only between sites with like neighbours, and to about 0.03 electron. In our tests an imbalance of under 0.2 electron followed the gradient poorly.", "At La and Pd, a coarser mesh of k-points may change the gradient by up to a quarter, or by 0.04 × 10²¹ V/m² where it is small.", "Where the asymmetry is near 1, Vzz's sign and axis say little.", "The remaining notes are on the crystal's structure and ground state.", "Another structure of this formula, one from Alexandria in space group Fmmm, lies 68 meV per atom below the crystal."]}, "run_times": {"this_property": ["Our DFT code, r²SCAN single point with electric field gradients (12 atoms, 968 k-points): 15 s on 16 vCPUs (Intel Xeon).", "Our DFT code, r²SCAN single point with electric field gradients (12 atoms, 486 k-points): 32 s on 4 vCPUs (Intel Xeon).", "Our DFT code, r²SCAN single point (12 atoms, 486 k-points): 74 s on 4 vCPUs (Intel Xeon).", "Together these used 11 vCPU-minutes."]}}